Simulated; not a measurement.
{"formula": "Nb5Ag", "space_group": "Cmmm", "property": "optical response and colour of a metal", "method": {"name": "r²SCAN", "program": "dft", "known_error": "In our tests on 21 metals, its reflectance near 633 nm missed the measured one by 4 percentage points in the median, but by 19 to 28 in copper, TiN and AuAl₂, and in an earlier test by 38 in VN."}, "notes": ["The spectrum is that of independent particles, without local fields or spin–orbit coupling. The free electrons' damping isn't calculated, but taken as 0.1 eV. The transitions between bands are smeared by 0.1 eV, and their lifetimes, which would smooth peaks and dips, are left out.", "A reflectance is a flat surface's at normal incidence, and the colour is that of its mirror reflection in daylight. They and ε are means over polarisations. The film is free-standing and has that mean ε, and the sunlight is AM1.5G. The sphere is far smaller than the wavelength, and a value for a range is a mean over photon energy.", "The lowest plasmon is taken as the first energy at which ε₁ rises through zero with an ε₂ under 2, or under 5 if that zero is sharp. The strongest peak of energy loss can lie far higher. Over 8 eV ε₁ often grazes zero, so the plasmon can be many eV wide, and another zero could have counted. Its energy hasn't been tested against measurement."], "values": {"unscreened_plasma_energy_of_free_electrons_eV": 5.04, "least_unscreened_plasma_energy_over_polarisations_eV": 4.78, "polarisation_of_plasmon_and_onset": "along c", "lowest_plasmon_eV": 13.17, "interband_onset_eV": null, "reflectance_percent": {"450 nm": 56, "550 nm": 63, "633 nm": 66, "650 nm": 67}, "permittivity_at_633_nm": {"ε1": -10, "ε2": 29}, "interband_ε2": {"0.5 eV": 100, "0.75 eV": 74, "1 eV": 63, "1.25 eV": 49, "1.5 eV": 39, "2 eV": 28, "3 eV": 18, "5 eV": 11}, "plasmonic_quality_−ε1/ε2_at_633_nm": 0.36, "colour_CIELAB": {"L*": 84, "a*": 0, "b*": 6, "C*": 6}, "sunlight_absorbed_by_an_opaque_piece_percent": 32, "daylight_through_a_10_nm_film_percent": 17, "width_of_hyperbolic_range_eV": 0.0, "absorption_of_a_small_sphere_in_water_um2_per_um3": {"400 to 700 nm": 12, "700 to 1350 nm": 3.1}, "mean_interband_ε2_from_800_to_2500_nm": 62}, "structure": {"cell": {"a": 4.683, "b": 13.54, "c": 3.377}, "sites": [["Nb", "2a", 0, 0, 0], ["Nb", "4i", 0, 0.3266, 0], ["Nb", "4j", 0, 0.1627, 0.5], ["Ag", "2c", 0.5, 0, 0.5]], "relaxed_in": "r²SCAN", "starting_structure": "a calculated one from the Alexandria database"}, "ground_state": {"method": "r²SCAN", "program": "dft", "energy_above_hull_meV_per_atom": 125, "magnetic_order": "none"}, "notes_on_the_results": {"notes": ["The free electrons' plasma energy is 5.04 eV (5.0 along a, 4.8 along b and 5.3 along c). The plasmon is given for light polarised along c, where the crystal conducts best. With the transitions between bands, the lowest plasmon lies at 13.17 eV, where that polarisation's ε₁ rises through zero and ε₂, with the free electrons' part, is 1.7.", "For light polarised along c, the ε₂ of the transitions between bands is already over 1 at 0.3 eV, the lowest energy that is looked at, so no onset is given. A clear window, in which it stays under 1 just above the plasmon, is looked for only where the plasmon lies under 5 eV.", "At 633 nm, depending on the polarisation, it reflects 65% along a, 66% along b and 68% along c, a contrast of 3 points.", "The absorption of a small sphere of it in water has no strong, clear peak between 0.5 and 5 eV, but rises to 45 μm² per μm³ by 5 eV. The sphere's plasmon needs ε₁ near −3.5 and a small ε₂."]}, "run_times": {"this_property": ["r²SCAN single point with independent-particle optics (6 atoms, 560 k-points, 140-point k-mesh for the optics, 101 bands, k·p interpolation between the k-points): 79 s on 4 vCPUs (Intel Xeon)."]}}